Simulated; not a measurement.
{"formula": "BaTa4O11", "space_group": "P6_322", "property": "orbital make-up of the electronic states", "method": {"name": "r²SCAN, with Löwdin's projections of the states", "program": "our DFT code", "known_error": "In our tests on 61 crystals, our DFT code and VASP agreed within 0.05 eV on a centre and 1 point on a share nine times in ten, but another choice of orbitals often changes a share by 10 to 60% of itself, and typically moves a centre by 0.1 eV, or by 0.3 for an early metal's d and 0.7 for a metal's p."}, "notes": ["Our DFT code projects the states on free atoms' orbitals, made orthogonal by Löwdin's method, and our own script averages over energy, so counts and shares are approximate.", "A shell's centre is the mean energy of the middle 80% of its filled states, over all its element's atoms, and its marks are the means around their 10% and 90% points. Its count includes its share of the bonds, so a formally empty shell has one too.", "What a shell has below the lowest energy that is counted, as in the 2s bands of N, O and F, is left out, so its count can be short.", "Energies are from the valence-band top, and states are counted down to −12 eV, or −17 for Ba 5p. A shell may have gaps between its marks, so its centre is a mean and needn't be a level. Weight in a distant band can pull a mark far out, and the centre too.", "The shares of the highest filled and the lowest empty state are means over any states that are degenerate with them. Those within 0.3 eV can differ, since a flatter band nearby can outweigh that state.", "The rest of the states lies in shells that aren't named, such as most elements' outer s, or in no orbital, as between the atoms. Most metals' empty p shells aren't projected on, so their neighbours' counts and shares take in part of that weight.", "The empty d shell of Ba is projected on for the shares, and not for the counts.", "The d shell of Ba is wide enough to take in part of the neighbours' states, so its weight in the filled states can be too high.", "These states are calculated without spin–orbit coupling, which would split Ba 5p and Ta 5d.", "The remaining notes are on the crystal's structure and ground state.", "In a wide-gap oxide of Ti, V, Nb, Ta, Mo or W, the gap in r²SCAN is typically 0 to 15% below the measured edge of absorption, by our tests.", "With spin–orbit coupling a gap in r²SCAN is usually too narrow, so it needn't be nearer the real one than the gap without."], "caution": "The crystal's structure or ground state is in some doubt; see the notes after the results.", "values": {"filled_shells": {"Ba 5p": {"electrons_per_atom": 5.9, "centre_eV": -9.29, "lower_mark_eV": -9.4, "upper_mark_eV": -6.2}, "Ta 5d": {"electrons_per_atom": 2.3, "centre_eV": -3.48, "lower_mark_eV": -5.2, "upper_mark_eV": -1.3}, "O 2p": {"electrons_per_atom": 4.9, "centre_eV": -2.15, "lower_mark_eV": -4.7, "upper_mark_eV": -0.3}}, "shares_within_0.3_eV_of_the_valence_band_top_percent": {"O 2p": 95, "Ta 5d": 2, "the rest": 3}, "shares_within_0.3_eV_of_the_conduction_band_bottom_percent": {"Ta 5d": 85, "O 2p": 12, "Ba 5d": 1, "the rest": 3}, "shares_of_the_highest_filled_state_percent": {"O 2p": 96, "Ta 5d": 2, "Ba 5d": 1, "the rest": 2}, "shares_of_the_lowest_empty_state_percent": {"Ta 5d": 88, "O 2p": 10, "the rest": 2}}, "structure": {"cell": {"a": 6.316, "c": 12.463}, "sites": [["Ba", "2c", "1/3", "2/3", 0.25], ["Ta", "2d", "1/3", "2/3", 0.75], ["Ta", "6g", 0.6459, 0, 0], ["O", "4f", "1/3", "2/3", 0.0327], ["O", "6g", 0.243, 0, 0], ["O", "12i", 0.0713, 0.4349, 0.6523]], "relaxed_in": "r²SCAN", "starting_structure": "a calculated one from the Materials Project"}, "ground_state": {"method": "r²SCAN", "program": "our DFT code", "energy_above_hull_meV_per_atom": 12, "magnetic_order": "none"}, "notes_on_the_results": {"notes": ["The highest energy at which Ba 5p holds most of the states is −9.18 eV, and the next band begins 3.40 eV above that.", "The remaining notes are on the crystal's structure and ground state.", "Another structure of this formula, one built by analogy with a form of PbTa₄O₁₁, in space group R32, lies 11 meV per atom below the crystal."]}, "run_times": {"this_property": ["Our DFT code, r²SCAN single point with density of states, 2 runs (32 atoms, 75 k-points, 500-point k-mesh for the density of states): 41 to 55 s each on 16 vCPUs (AMD EPYC).", "Of these, the runs added for the analysis of the shells (methods run: r²SCAN) used 11 vCPU-minutes.", "Of these, the runs added for the analysis of the band edges (methods run: r²SCAN) used 15 vCPU-minutes.", "A calculation may also rest on runs that weren't added for it."]}}